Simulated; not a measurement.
{"formula": "La3PTe2", "space_group": "C2/m", "property": "Bader charges", "method": {"name": "r²SCAN+rVV10, with Bader's analysis of the density", "program": "our DFT code", "known_error": "In our tests on over 100 crystals, our DFT code's and VASP's mean charges of an element differed by 0.01 e in the median, and by about 0.3 e at most, in perchlorates, where our DFT code's match a calculation with all the electrons."}, "notes": ["Sites are numbered by element in the order of the structure's list, and are given only where an element's atoms differ by 0.05 e or more.", "A Bader charge is not an oxidation state: in a salt it's usually smaller, and in an alloy it also counts how the atoms share the space.", "Our own script averages the atoms' charges, and gives any maximum of the density on a bond between two like atoms of a non-metal or metalloid to those atoms.", "Electrons between the atoms, as in an electride, count as an atom's unless the density has a maximum there.", "The values leave out spin–orbit coupling."], "structure": {"cell": {"a": 7.69, "b": 13.31, "c": 7.839, "beta": 109.09}, "sites": [["La", "4i", 0.2801, 0, 0.7794], ["La", "8j", 0.2479, 0.3233, 0.7751], ["P", "4g", 0, 0.3323, 0], ["Te", "2a", 0, 0, 0], ["Te", "2d", 0, 0.5, 0.5], ["Te", "4h", 0, 0.1597, 0.5]], "relaxed_in": "r²SCAN+rVV10", "starting_structure": "a calculated one from the Alexandria database"}, "values": {"mean_charges_e": {"La": 1.56, "P": -1.93, "Te": -1.38}, "charges_of_unlike_sites_e": {"Te1": -1.42, "Te2": -1.36, "Te3": -1.36}, "mean_basin_volumes_Å3": {"La": 24.0, "P": 33.6, "Te": 42.1}}, "ground_state": {"method": "r²SCAN+rVV10", "program": "our DFT code", "energy_above_hull_meV_per_atom": 0, "magnetic_order": "none"}, "run_times": {"this_property": ["Our DFT code, r²SCAN+rVV10 single point with Bader charges (12 atoms, 252 k-points): 26 s on 16 vCPUs (AMD EPYC)."]}}